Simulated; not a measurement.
{"material": "amorphous SiO₂/largely crystalline HfO₂ with an oxide layer of 50% Ra and 50% Th", "family": "dipole layers between amorphous silica and largely crystalline hafnia", "design": {"dopant": "Ra", "codopant": "Th", "share": 50}, "added_cations_1e14_per_cm2": {"Ra": 3.63, "Th": 3.63}, "method": "Learned potentials made this structure. NEP89 quenched the two films, and PET-MAD relaxed them, and then, with every mass set to 25 u, melted the middle of the stack at 5000 K, held it at 3200 K for 4.5 ps, cooled it to 1400 K in 9 ps and then to 100 K, and relaxed it. r²SCAN at 500 eV (PAW, Γ point, dipole correction) then relaxed it for up to 12 steps, towards 0.12 eV/Å. Atoms tagged 0 stayed where the potentials put them, and those tagged 2 moved as one body. The undoped stacks' and crystalline oxides' values were calculated beforehand in the DFT code, with the same PAW files. A threshold shift is the vacuum step of a blank, which is the same stack with a layer of HfO₂, less this stack's.", "check_against_measurements": "This method missed its check: for six elements, differences between mean shifts were 0.32 V off, where 0.25 was allowed and predicting no change gives 0.44. That supports a large change's direction, and not its size. The other quantities are unchecked. No measured shift was compared for Ra. No measured shift was compared for Th.", "limits": "There is no silicon channel, gate metal or fixed charge, and the layer was put at the interface by hand. The potentials have no explicit long-range electrostatics. PET-MAD's energies favour large dipoles more than r²SCAN's do, so it probably exaggerates differences between layers. The slab's free faces can set its gap. The melt's height is fixed by an assumed volume for each oxide, which the added thickness mostly repeats.", "note": "This is one small glass. Its step scatters from glass to glass by 0.6 to 1.2 V, depending on the layer, so only the mean of many is a prediction. A state's shares are as the DFT code divides it among the atoms, and another division would give other shares.", "zero_of_the_shifts": "The blank only adds HfO₂ to HfO₂, which should shift nothing, yet its vacuum step lies 0.26 ± 0.05 V from that of the stack with no layer, for an unknown cause. So the zero of these shifts is unsure by about that much, and those from the blank were mostly more negative than the measured ones.", "threshold_shift_of_all_cells_V": {"mean": -0.759, "standard_error": 0.076, "cells": 128, "mean_from_the_stack_with_no_layer": -0.494}, "r2SCAN": {"vacuum_step_hafnia_less_silica_eV": -1.68, "slab_gap_eV": 3.845, "highest_filled_state_shares": {"O": 0.91, "Si": 0.0, "Hf": 0.03, "Th": 0.05, "Ra": 0.0}, "lowest_empty_state_shares": {"O": 0.43, "Si": 0.0, "Hf": 0.55, "Th": 0.01, "Ra": 0.01}, "threshold_shift_V": 0.714, "largest_force_left_eV_per_angstrom": 0.377, "dopants": {"Ra": {"effective_coordination_number": 6.65, "oxygen_bond_angstrom": 2.816, "share_of_its_oxygens_on_Si": 0.24, "share_of_its_oxygens_on_Hf": 0.88}, "Th": {"effective_coordination_number": 5.25, "oxygen_bond_angstrom": 2.316, "share_of_its_oxygens_on_Si": 0.56, "share_of_its_oxygens_on_Hf": 0.39}}, "Si_O_Si_bridges": 41, "oxygens_on_one_Si": 14, "O_O_bonds": 0}, "HSE06_on_that_structure": {"vacuum_step_hafnia_less_silica_eV": -1.805, "slab_gap_eV": 4.847}, "structure_from_the_learned_potentials": {"cell_angstrom": [10.5, 10.5, 30.0], "elements": "O Si Si Si O O O Si O O O O O O O Si O O Si Si O O Si O O Si O O Si O Si O Si O Si O O O Si O O O O O Si Si O O O Si O O O O Si O O Si O O O O O Si O Si O Si Si Si O O O O Hf O O O Hf Hf O Hf O Hf Hf O O Hf O O O O Hf O O O O Hf Hf O O O Hf O O Hf O O O O Hf O Hf Hf O O Hf Hf Hf O O O O O O O O O Hf O O Hf Hf Hf Hf O O O O Hf O O O O Th O Ra O O Ra Th O O Ra O O Ra O O O Th O Th O", "tags": "00010101100101010011101101110001011110000001000010010101011110101100010112121211111222221212111212222222112122211212121121221211112122121122211111111111111111111111", "positions_angstrom": [[7.743, 0.365, 5.713], [9.655, 6.299, 8.332], [7.18, 1.645, 6.588], [9.277, 7.069, 11.4], [1.966, 5.513, 5.915], [2.453, 3.403, 9.804], [10.245, 7.582, 7.547], [2.445, 9.715, 10.526], [0.296, 2.522, 13.483], [6.762, 8.245, 5.518], [7.498, 1.3, 8.166], [9.154, 0.831, 12.147], [8.402, 5.485, 7.681], [2.782, 0.826, 10.596], [0.429, 5.288, 8.253], [3.938, 8.13, 12.702], [3.124, 0.401, 6.939], [3.268, 7.054, 7.677], [1.723, 6.119, 12.473], [1.793, 4.026, 19.894], [5.711, 2.028, 13.756], [9.973, 4.476, 5.962], [4.446, 2.83, 14.313], [5.27, 4.421, 11.418], [5.882, 6.712, 7.506], [1.582, 3.368, 14.026], [8.076, 6.422, 12.241], [7.392, 10.188, 10.278], [1.796, 0.036, 7.809], [5.55, 1.588, 6.389], [4.544, 6.226, 8.264], [1.217, 9.497, 11.544], [3.195, 3.532, 8.356], [9.264, 6.707, 9.838], [9.905, 2.316, 12.083], [2.448, 7.426, 13.234], [1.551, 3.485, 15.654], [1.057, 1.199, 8.704], [6.973, 10.341, 8.715], [4.412, 6.795, 5.379], [4.245, 4.676, 7.882], [9.366, 8.758, 5.527], [4.045, 2.17, 8.464], [4.85, 4.418, 14.311], [7.913, 9.271, 6.108], [8.308, 4.665, 6.284], [7.144, 5.593, 5.48], [2.264, 9.379, 8.855], [0.516, 2.264, 10.962], [2.872, 6.86, 6.1], [5.365, 10.351, 8.357], [4.728, 6.454, 9.822], [7.734, 9.245, 7.756], [4.904, 6.836, 12.384], [6.051, 6.814, 5.894], [9.153, 8.714, 11.634], [7.751, 3.126, 6.258], [8.204, 10.062, 11.676], [0.29, 6.718, 11.995], [2.793, 5.658, 11.376], [5.7, 7.262, 16.459], [1.903, 3.441, 7.344], [7.308, 9.88, 13.007], [0.908, 4.65, 6.821], [2.984, 2.682, 13.57], [4.43, 5.746, 11.233], [0.64, 10.018, 6.838], [0.274, 8.526, 6.347], [4.538, 0.976, 7.507], [1.743, 1.938, 10.01], [1.712, 7.989, 5.709], [1.447, 9.403, 15.765], [3.723, 5.026, 16.955], [1.901, 5.807, 22.8], [9.67, 2.197, 20.403], [9.874, 2.312, 22.593], [5.597, 9.2, 18.823], [1.902, 9.308, 22.802], [4.173, 2.317, 20.606], [4.735, 5.874, 20.516], [4.59, 2.745, 18.651], [6.531, 3.404, 18.763], [2.958, 9.454, 18.713], [3.368, 9.306, 24.2], [6.032, 0.563, 23.098], [7.148, 2.315, 22.801], [4.62, 5.813, 22.616], [6.032, 7.561, 23.098], [8.134, 8.743, 19.438], [4.663, 0.56, 24.573], [9.2, 1.71, 16.517], [7.478, 4.063, 24.617], [9.875, 9.343, 20.385], [3.166, 4.431, 20.663], [8.34, 3.489, 19.679], [7.145, 9.313, 22.803], [7.053, 5.749, 14.715], [3.368, 2.306, 24.2], [8.625, 2.312, 24.181], [9.917, 7.562, 24.548], [7.476, 0.564, 24.616], [9.873, 5.811, 22.593], [3.367, 5.807, 24.198], [4.62, 9.312, 22.617], [6.092, 5.816, 18.958], [1.79, 0.523, 19.24], [2.22, 7.556, 24.616], [2.016, 1.218, 17.23], [2.22, 4.057, 24.616], [4.663, 7.558, 24.573], [0.788, 0.557, 23.081], [3.402, 7.239, 19.996], [4.221, 9.074, 20.342], [0.788, 4.056, 23.078], [4.606, 8.879, 13.927], [2.219, 0.556, 24.621], [2.879, 3.228, 17.232], [8.625, 5.81, 24.18], [0.186, 0.415, 16.707], [3.298, 0.463, 20.672], [9.918, 4.058, 24.549], [5.762, 7.577, 21.015], [9.915, 0.561, 24.548], [4.663, 4.06, 24.574], [8.559, 0.544, 20.635], [4.621, 2.313, 22.617], [5.756, 0.73, 20.864], [8.481, 6.66, 17.622], [6.848, 7.513, 18.093], [0.032, 1.752, 18.752], [1.902, 2.305, 22.802], [5.493, 5.284, 16.023], [0.787, 7.558, 23.078], [8.624, 9.311, 24.181], [6.998, 0.055, 19.479], [7.147, 5.812, 22.801], [7.105, 9.625, 15.898], [8.137, 3.182, 14.389], [7.478, 7.561, 24.615], [6.032, 4.062, 23.099], [9.873, 9.311, 22.593], [5.735, 3.906, 20.825], [0.601, 0.471, 20.944], [0.503, 3.944, 20.867], [7.78, 1.082, 14.895], [1.488, 4.612, 18.439], [1.801, 7.302, 17.686], [3.665, 8.873, 11.267], [1.424, 4.911, 13.5], [9.408, 4.427, 16.238], [7.045, 4.333, 12.826], [4.178, 2.408, 15.88], [0.217, 9.708, 18.469], [4.231, 10.157, 16.197], [6.732, 4.063, 16.938], [0.356, 7.708, 20.822], [8.861, 5.968, 20.3], [9.459, 7.752, 14.491], [2.33, 2.504, 19.557], [8.826, 3.439, 11.794], [7.257, 7.96, 14.346], [6.944, 1.51, 18.231], [0.498, 9.065, 13.683], [9.84, 0.052, 14.813]]}, "structure_after_r2SCAN": {"cell_angstrom": [10.5, 10.5, 30.0], "elements": "O Si Si Si O O O Si O O O O O O O Si O O Si Si O O Si O O Si O O Si O Si O Si O Si O O O Si O O O O O Si Si O O O Si O O O O Si O O Si O O O O O Si O Si O Si Si Si O O O O Hf O O O Hf Hf O Hf O Hf Hf O O Hf O O O O Hf O O O O Hf Hf O O O Hf O O Hf O O O O Hf O Hf Hf O O Hf Hf Hf O O O O O O O O O Hf O O Hf Hf Hf Hf O O O O Hf O O O O Th O Ra O O Ra Th O O Ra O O Ra O O O Th O Th O", "tags": "00010101100101010011101101110001011110000001000010010101011110101100010112121211111222221212111212222222112122211212121121221211112122121122211111111111111111111111", "positions_angstrom": [[7.743, 0.365, 5.713], [9.655, 6.299, 8.332], [7.18, 1.645, 6.588], [9.049, 7.005, 11.358], [1.966, 5.513, 5.915], [2.431, 3.39, 9.794], [10.245, 7.582, 7.547], [2.306, 9.7, 10.532], [-0.129, 2.597, 13.372], [6.762, 8.245, 5.518], [7.498, 1.3, 8.166], [9.136, 0.682, 11.966], [8.402, 5.485, 7.681], [2.643, 0.812, 10.669], [0.429, 5.288, 8.253], [3.71, 8.058, 12.675], [3.124, 0.401, 6.939], [3.268, 7.054, 7.677], [1.497, 6.127, 12.398], [1.296, 4.064, 19.697], [5.123, 1.458, 13.879], [9.973, 4.476, 5.962], [4.018, 2.548, 14.228], [4.881, 4.322, 11.237], [5.882, 6.712, 7.506], [1.229, 3.318, 13.9], [7.797, 6.285, 12.035], [7.246, 10.175, 10.281], [1.796, 0.036, 7.809], [5.55, 1.588, 6.389], [4.544, 6.226, 8.264], [1.034, 9.421, 11.476], [3.195, 3.532, 8.356], [9.198, 6.727, 9.795], [9.665, 2.248, 11.912], [2.207, 7.417, 13.191], [1.089, 3.435, 15.506], [1.057, 1.199, 8.704], [6.973, 10.341, 8.715], [4.412, 6.795, 5.379], [4.245, 4.676, 7.882], [9.366, 8.758, 5.527], [4.045, 2.17, 8.464], [4.594, 4.069, 14.039], [7.913, 9.271, 6.108], [8.308, 4.665, 6.284], [7.144, 5.593, 5.48], [2.264, 9.379, 8.855], [0.405, 2.344, 10.913], [2.872, 6.86, 6.1], [5.365, 10.351, 8.357], [4.658, 6.498, 9.82], [7.734, 9.245, 7.756], [4.626, 6.709, 12.378], [6.051, 6.814, 5.894], [8.877, 8.625, 11.625], [7.751, 3.126, 6.258], [8.023, 10.033, 11.681], [0.02, 6.675, 12.02], [2.504, 5.774, 11.194], [5.319, 7.115, 16.078], [1.903, 3.441, 7.344], [7.117, 9.916, 13.001], [0.908, 4.65, 6.821], [2.553, 2.477, 13.467], [4.146, 5.718, 11.138], [0.64, 10.018, 6.838], [0.274, 8.526, 6.347], [4.538, 0.976, 7.507], [1.672, 1.954, 10.029], [1.712, 7.989, 5.709], [1.034, 9.474, 15.58], [3.302, 4.976, 16.61], [1.327, 5.838, 22.57], [9.15, 2.25, 20.165], [9.3, 2.342, 22.364], [5.071, 9.206, 18.598], [1.328, 9.338, 22.573], [3.67, 2.362, 20.385], [4.269, 5.902, 20.227], [4.108, 2.827, 18.467], [6.031, 3.491, 18.505], [2.406, 9.439, 18.544], [2.793, 9.337, 23.971], [5.458, 0.594, 22.869], [6.573, 2.345, 22.571], [4.045, 5.843, 22.387], [5.458, 7.592, 22.869], [7.606, 8.796, 19.203], [4.088, 0.591, 24.343], [8.798, 1.866, 16.359], [6.904, 4.094, 24.388], [9.312, 9.393, 20.156], [2.666, 4.463, 20.471], [7.801, 3.485, 19.433], [6.57, 9.343, 22.574], [6.686, 5.622, 14.403], [2.793, 2.336, 23.971], [8.05, 2.342, 23.952], [9.342, 7.592, 24.318], [6.902, 0.595, 24.386], [9.299, 5.841, 22.364], [2.792, 5.837, 23.969], [4.045, 9.342, 22.388], [5.619, 5.795, 18.68], [1.298, 0.551, 19.069], [1.645, 7.586, 24.387], [1.582, 1.218, 17.097], [1.645, 4.087, 24.387], [4.089, 7.588, 24.344], [0.213, 0.587, 22.852], [2.887, 7.229, 19.765], [3.697, 9.06, 20.091], [0.213, 4.087, 22.849], [4.473, 8.781, 13.855], [1.645, 0.587, 24.392], [2.406, 3.259, 17.07], [8.05, 5.841, 23.951], [-0.272, 0.494, 16.554], [2.81, 0.489, 20.462], [9.344, 4.089, 24.32], [5.235, 7.594, 20.802], [9.341, 0.592, 24.319], [4.089, 4.091, 24.345], [8.014, 0.606, 20.358], [4.046, 2.344, 22.388], [5.26, 0.788, 20.621], [8.099, 6.706, 17.367], [6.51, 7.725, 17.599], [-0.444, 1.77, 18.563], [1.328, 2.336, 22.573], [5.065, 5.161, 15.714], [0.213, 7.588, 22.849], [8.049, 9.341, 23.951], [6.453, 0.106, 19.205], [6.572, 5.842, 22.572], [6.819, 9.243, 16.161], [7.556, 2.942, 14.124], [6.903, 7.592, 24.386], [5.458, 4.093, 22.87], [9.298, 9.342, 22.364], [5.228, 3.939, 20.64], [0.065, 0.496, 20.744], [-0.02, 3.977, 20.641], [7.208, 1.047, 15.071], [1.044, 4.657, 18.236], [1.049, 7.368, 17.674], [3.514, 8.842, 11.268], [1.278, 4.868, 13.371], [8.953, 4.527, 15.853], [6.733, 4.213, 12.536], [3.696, 2.338, 15.813], [-0.308, 9.757, 18.283], [3.674, 10.061, 16.103], [6.338, 4.019, 16.665], [-0.214, 7.752, 20.578], [8.188, 6.014, 20.07], [9.063, 7.65, 14.315], [1.824, 2.534, 19.383], [8.484, 3.226, 11.521], [6.856, 7.846, 14.192], [6.375, 1.502, 17.879], [0.072, 9.095, 13.598], [9.267, -0.018, 14.798]]}, "run_times": ["melt and quench of 2 cells with the learned potential PET-MAD, 64 runs (164 atoms): 2,146 to 8,077 s each on 4 vCPUs (AMD EPYC, Intel Xeon).", "r²SCAN relaxation, 128 runs (164 atoms): 296 to 2,464 s each on 16 vCPUs (AMD EPYC, Intel Xeon).", "HSE06 single point, 4 runs (164 atoms): 992 to 1,272 s each on 16 vCPUs (Intel Xeon)."]}